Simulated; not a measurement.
{"formula": "NiCuGa6", "space_group": "Cmmm", "property": "optical response and colour of a metal", "method": {"name": "r²SCAN", "program": "dft", "known_error": "In our tests on 21 metals, its reflectance near 633 nm missed the measured one by 4 percentage points in the median, but by 19 to 28 in copper, TiN and AuAl₂, and in an earlier test by 38 in VN."}, "notes": ["The spectrum is that of independent particles, without local fields or spin–orbit coupling. The free electrons' damping isn't calculated, but taken as 0.1 eV. The transitions between bands are smeared by 0.1 eV, and their lifetimes, which would smooth peaks and dips, are left out.", "A reflectance is a flat surface's at normal incidence, and the colour is that of its mirror reflection in daylight. They and ε are means over polarisations. The film is free-standing and has that mean ε, and the sunlight is AM1.5G. The sphere is far smaller than the wavelength, and a value for a range is a mean over photon energy. The dip is the lowest clear local minimum from 390 to 750 nm, and its place is only rough.", "The lowest plasmon is taken as the first energy at which ε₁ rises through zero with an ε₂ under 2, or under 5 if that zero is sharp. The strongest peak of energy loss can lie far higher. Over 8 eV ε₁ often grazes zero, so the plasmon can be many eV wide, and another zero could have counted. Its energy hasn't been tested against measurement."], "values": {"unscreened_plasma_energy_of_free_electrons_eV": 7.02, "least_unscreened_plasma_energy_over_polarisations_eV": 5.36, "polarisation_of_plasmon_and_onset": "along a", "lowest_plasmon_eV": 14.68, "interband_onset_eV": null, "reflectance_percent": {"450 nm": 71, "550 nm": 70, "633 nm": 67, "650 nm": 66}, "permittivity_at_633_nm": {"ε1": -6.4, "ε2": 36}, "dip_in_reflectance": {"wavelength_nm": 670, "reflectance_percent": 66}, "interband_ε2": {"0.5 eV": 62, "0.75 eV": 43, "1 eV": 31, "1.25 eV": 30, "1.5 eV": 31, "2 eV": 36, "3 eV": 15, "5 eV": 6.2}, "plasmonic_quality_−ε1/ε2_at_633_nm": 0.18, "colour_CIELAB": {"L*": 87, "a*": -2, "b*": -1, "C*": 2}, "sunlight_absorbed_by_an_opaque_piece_percent": 28, "daylight_through_a_10_nm_film_percent": 11, "width_of_hyperbolic_range_eV": 0.0, "absorption_of_a_small_sphere_in_water_um2_per_um3": {"400 to 700 nm": 9.3, "700 to 1350 nm": 3.4}, "mean_interband_ε2_from_800_to_2500_nm": 38}, "structure": {"cell": {"a": 4.06, "b": 11.619, "c": 5.453}, "sites": [["Ni", "2a", 0, 0, 0], ["Cu", "2d", 0, 0, 0.5], ["Ga", "4l", 0, 0.5, 0.2422], ["Ga", "8n", 0, 0.1828, 0.246]], "relaxed_in": "r²SCAN", "starting_structure": "a calculated one from the Alexandria database"}, "ground_state": {"method": "r²SCAN", "program": "dft", "energy_above_hull_meV_per_atom": 57, "magnetic_order": "none"}, "notes_on_the_results": {"notes": ["The free electrons' plasma energy is 7.02 eV (8.2 along a, 5.4 along b and 7.2 along c). The plasmon is given for light polarised along a, where the crystal conducts best. With the transitions between bands, the lowest plasmon lies at 14.68 eV, where that polarisation's ε₁ rises through zero and ε₂, with the free electrons' part, is 0.37.", "For light polarised along a, the ε₂ of the transitions between bands is already over 1 at 0.3 eV, the lowest energy that is looked at, so no onset is given. A clear window, in which it stays under 1 just above the plasmon, is looked for only where the plasmon lies under 5 eV.", "At 633 nm, by axis, ε is −16 + 34i along a, 4.3 + 48i along b and −7.2 + 26i along c. Depending on the polarisation, it reflects 71% along a, 66% along b and 63% along c, a contrast of 8 points.", "The absorption of a small sphere of it in water has no strong, clear peak between 0.5 and 5 eV, but rises to 84 μm² per μm³ by 5 eV. The sphere's plasmon needs ε₁ near −3.5 and a small ε₂.", "From 0.98 eV to 2.00 eV, ε₁ is negative for one polarisation and positive for another. But to count as hyperbolic it has to be larger in size than ε₂ in both, and no such range is 0.05 eV wide. Within that stretch it comes nearest at 1.36 eV, where ε is −16 + 28i along a, 12 + 37i along b and −32 + 26i along c.", "The remaining notes are on the crystal's structure and ground state.", "The crystal's relaxation began in space group C2/m with 8 atoms in the primitive cell, and ended within 0.03 Å of the higher symmetry of space group Cmmm."]}, "run_times": {"this_property": ["r²SCAN single point with independent-particle optics (8 atoms, 480 k-points, 240-point k-mesh for the optics, 104 bands, k·p interpolation between the k-points): 91 s on 4 vCPUs (Intel Xeon)."]}}